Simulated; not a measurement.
{"film": "amorphous Ga–Zn oxide (Ga:Zn = 2:1)", "defect": "one added H", "method": "Plane-wave PAW DFT in VASP 6.6.1, with the potentials In_d, Ga_d_GW, Zn, O and H, at 450 eV, in a periodic amorphous cell of about 72 metal atoms, made self-consistent at the one k-point (¼, ¼, ¼). Each run begins with a rough one in PBEsol, which in a charged cell gives a BRMIX warning, as it starts from neutral atoms. Every run is a single point at a structure that r²SCAN relaxed in our DFT code, in a cell that a learned potential had quenched. A defect's structure is a minimum from a search about one site. It needn't be the lowest there, nor its charge the stable one. The cell has one defect for about 100 O, and a uniform background cancels any charge. Its O are matched to the perfect film's by the least movement, which also names any vacant site, and a distance from the defect is from the nearest of that site and its H. r²SCAN and LAK are meta-GGAs, and HSE06 is a screened hybrid. A shift is a core electron's binding energy, as XPS sees it, less its element's mean in the perfect cell. An initial-state shift has no hole, and is that of the depth of r²SCAN's 1s level, for the metals too. A shift with the hole comes from the cost in total energy of taking an electron from one atom's O 1s, In 3d, Ga 2p or Zn 2p shell and out of the cell, while the valence electrons relax, without spin, and the atoms and the other core electrons are held. That cost less the 1s level's depth is set against its mean over eight O, or two atoms of that metal, drawn at random from the perfect cell, and the difference is added to the initial-state shift. A defect's cell is aligned with the perfect one on the levels of the half of the atoms that lie furthest from the defect. The atoms described are any hydroxyl's O, the nearest metal to any H on metal and, where electrons are trapped, the nearby metal or pair of metals whose spheres gain most s electrons in r²SCAN. Beside an H, those must also match the metals that hold the electrons in our DFT code. If that leaves no O or no metal, the most changed one is added, which is that within 4 Å whose 1s level the defect moves most, up or down. In, Ga and Zn count as bonded to O within 2.65, 2.35 and 2.5 Å, and to H within 2.45, 2.2 and 2.25, and H to O within 1.3.", "film's_making": "The film is modelled by 8 cubic, periodic and stoichiometric cells of 168 atoms, with no surface and no hydrogen of their own. A learned potential cooled each from a melt, at 10 K/ps from 1,900 to 700 K, at no pressure. r²SCAN relaxed the cells to zero pressure, though a cube keeps a shear stress of about 1 GPa, and aged them: it put a vacancy (neutral, and +2) or a proton at each O, or a hydride beside each metal atom, relaxed, undid that and relaxed again, and kept any form that was over 0.04 eV lower with no O–O or metal–metal bond. A wider search can still find lower ones. A sputtered or ALD film isn't made so, and its structure may differ.", "known_errors": "An initial-state shift can have the wrong sign beside a defect: in our first 450 or so defects, r²SCAN's hole added 0.4 to 1.0 eV at a hydroxyl, and took 0.3 to 1.0 eV from a metal with trapped electrons, 0.2 ± 0.1 from a hydride's metal and 0.1 ± 0.2 from an O beside a vacancy. Beside a charged defect that was alone, with no free carriers, the shifts would be roughly 0.2 eV higher for each positive charge and lower for each negative one, which can be 100% of them, and that isn't added. The few drawn atoms leave the zero of the shifts with a hole unsure by about 0.04 eV, or 8% of a shift of 0.5 eV. In five defects' cells, a cutoff of 600 eV or four k-points moved r²SCAN's shifts by at most 0.01 eV, or 2% of their mean size. Between gases, such shifts were within about 5% of those of PySCF with all electrons, though each metal had only two or three gases. No larger cell was tried, and no second code has repeated a film.", "lab_check": "Against hydroxyls' measured O 1s shifts in eight crystalline hydroxides and oxyhydroxides, r²SCAN's were 14% (0.16 eV) off on average, mostly too small, which passes our bar of 25%. LAK's and HSE06's were 12% off. In amorphous InGaZnO₄, ZnGa₂O₄ and ZnAl₂O₄, seven separations of O 1s from a metal's line, less the same in that metal's own oxide, were 92% (0.23 eV) off in r²SCAN, which misses that bar, though the sources themselves scatter by 0.1 to 0.3 eV. The shifts of metal–metal bonds in GaSe and InSe had the right sign and were 33% too small, but are too few for a test. No shift at a vacancy or a hydride was checked.", "series": "XPS shifts: added H atoms in amorphous Ga–Zn oxide (Ga:Zn = 2:1)", "cell": {"name": "cell 4, site 160", "atoms_with_no_defect": "Ga48 Zn24 O96", "side_Å": 12.8, "film's_density_g/cm³": 5.08}, "charge": "−1", "hydrogen_is": "a hydroxyl", "atoms_within_4_Å_of_the_defect_or_described_below,_by_their_numbers_in_this_cell,_xyz_in_Å": "H 168: 0.00 0.00 0.00; O 127: 0.25 0.49 0.84; O 160: -0.29 -1.00 -1.29; Ga 38: 0.64 -2.38 -0.47; Zn 71: -1.37 1.44 1.54; Ga 0: 1.30 -0.70 2.06; O 97: 0.54 -2.22 1.39; Ga 5: -0.03 0.20 -2.71; Ga 15: 1.69 2.14 0.72; O 142: -0.65 1.85 -2.08; O 115: 2.74 1.25 -0.51; O 101: -2.27 -2.25 0.31; O 113: -2.72 1.72 0.19; Zn 52: -2.29 -1.69 -1.54; Ga 23: -2.42 1.62 -1.62; O 110: 2.39 -2.13 -0.98; O 116: 0.60 3.42 -0.05; O 73: 3.10 -0.85 1.66; O 105: -2.45 0.19 2.68; O 123: 0.71 0.22 3.59; O 158: 1.76 0.26 -3.26; O 122: -3.07 -0.02 -2.20; Ga 41: -2.99 -1.52 1.80; Ga 20: 2.82 1.52 -2.32; Zn 58: 1.33 2.19 3.08", "about_this_form": ["Its H is bonded as at charge +1, and metals nearby trap the two further electrons. Except in Ga-rich films with no In, such forms nearly always lie over their site's form at +1 in HSE06, even with the Fermi level at the conduction edge."], "atoms": [{"line": "O 1s of atom 127", "is": "a hydroxyl's O", "neighbours_(and_how_many_O_each_metal_has)": "Ga at 2.00 Å (4 O), Zn at 2.01 Å (4 O), Ga at 2.19 Å (3 O); H at 1.008 Å", "from_the_defect_Å": 1.01, "in_the_perfect_film": "Ga at 1.80 Å (4 O), Ga at 1.86 Å (4 O), Zn at 1.93 Å (4 O)", "moved_from_there_Å": 0.4, "initial-state_shift_in_r²SCAN_eV": 0.99, "of_which_the_change_from_the_perfect_film_eV": 0.71, "shift_with_the_hole_eV": {"r²SCAN": 1.29, "LAK": 1.39, "HSE06": 1.29}}, {"line": "Ga 2p of atom 15", "is": "a metal with a share of the trapped electrons", "neighbours": "O at 1.85, 1.85 and 2.19 Å; nearest metal Zn at 2.39 Å", "from_the_defect_Å": 2.82, "in_the_perfect_film": "O at 1.80, 1.81, 1.82 and 1.91 Å; nearest metal Ga at 2.96 Å", "moved_from_there_Å": 1.37, "s_electrons_gained_in_r²SCAN": 0.16, "initial-state_shift_in_r²SCAN_eV": 0.05, "of_which_the_change_from_the_perfect_film_eV": -0.1, "shift_with_the_hole_eV": {"r²SCAN": -0.36, "LAK": -0.38, "HSE06": -0.4}}, {"line": "Zn 2p of atom 58", "is": "a metal with a share of the trapped electrons", "neighbours": "O at 1.94, 2.12 and 2.13 Å; nearest metal Ga at 2.39 Å", "from_the_defect_Å": 4.01, "in_the_perfect_film": "O at 1.96, 1.99, 2.00 and 2.16 Å; nearest metal Zn at 2.77 Å", "moved_from_there_Å": 1.29, "s_electrons_gained_in_r²SCAN": 0.11, "initial-state_shift_in_r²SCAN_eV": 0.82, "of_which_the_change_from_the_perfect_film_eV": 0.11, "shift_with_the_hole_eV": {"r²SCAN": 0.34, "LAK": 0.31, "HSE06": 0.31}}], "other_atoms_within_4_Å": {"columns": "the atom (and its neighbours), its distance from the defect in Å, its initial-state shift in r²SCAN, and the change in that from the perfect film, in eV", "rows": ["O 160 (Ga2Zn) 1.65 -0.07 0.11", "Ga 38 (4 O) 2.51 -0.01 0.09", "Zn 71 (4 O) 2.52 0.45 0.00", "Ga 0 (4 O) 2.53 0.63 0.31", "O 97 (Ga3) 2.68 0.06 -0.02", "Ga 5 (4 O) 2.71 -0.33 -0.26", "O 142 (Ga3) 2.86 -0.18 -0.82", "O 115 (Ga2Zn) 3.06 0.05 -0.22", "O 101 (GaZn2) 3.21 -0.83 -0.08", "O 113 (Ga2Zn) 3.22 0.17 -0.12", "Zn 52 (4 O) 3.24 -0.54 0.08", "Ga 23 (4 O) 3.33 -0.09 -0.46", "O 110 (Ga2Zn) 3.35 0.05 0.02", "O 116 (Ga2Zn) 3.47 -0.20 -0.35", "O 73 (Ga3Zn, was Ga2Zn) 3.62 0.34 0.18", "O 105 (Ga2Zn2) 3.64 0.56 -0.09", "O 123 (GaZn3) 3.67 0.68 -0.05", "O 158 (Ga3) 3.72 0.49 -0.08", "O 122 (Ga2Zn) 3.78 -0.11 -0.23", "Ga 41 (5 O) 3.81 -0.21 -0.04", "Ga 20 (4 O) 3.95 0.18 -0.07"]}, "initial-state_shifts_in_r²SCAN_of_the_cell's_95_O_other_than_a_hydroxyl's": {"mean_change_from_the_perfect_film_of_the_13_within_4_Å_eV": -0.13, "greatest_eV": {"here": 0.7, "at_the_same_sites_in_the_perfect_film": 1.01}, "number_over_+0.8_eV": {"here": 0, "at_the_same_sites_in_the_perfect_film": 1}}, "rough_addition_to_the_shifts_beside_the_defect_if_it_were_alone,_with_no_background_or_free_carriers,_as_a_point_charge_in_the_film's_calculated_static_permittivity_eV": -0.26, "mean_seconds_for_one_hole_on_16_vCPUs,_with_the_last_two_starting_from_r²SCAN's_orbitals": {"the start in PBEsol": 281, "r²SCAN": 333, "LAK": 348, "HSE06": 2965}, "run_times": ["r²SCAN ground state, with core levels and field gradients, in VASP, 2 runs (168 to 169 atoms): 565 to 762 s each on 16 vCPUs (AMD EPYC, Intel Xeon).", "single points with a core hole in r²SCAN, then LAK, then HSE06, in VASP, 3 runs (169 atoms): 3,680 to 4,149 s each on 16 vCPUs (AMD EPYC).", "LAK ground state, with core levels and field gradients, in VASP (169 atoms): 584 s on 16 vCPUs (Intel Xeon).", "HSE06 ground state, with core levels and field gradients, in VASP (169 atoms): 4,073 s on 16 vCPUs (Intel Xeon)."]}